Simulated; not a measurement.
{"formula": "W2SeS3", "space_group": "Pm", "property": "shifts of the vibrations at Γ with pressure", "method": {"name": "harmonic modes at Γ, from force constants by displacements in r²SCAN+rVV10, in cells with 2% less and more volume, with the shape and atoms relaxed", "program": "The DFT code, with our own scripts for the modes and their slopes", "known_error": "In our tests on 14 insulators without moments, half of 62 measured slopes, all under 10 cm⁻¹ per GPa, were met within 0.4, and nine in ten within 1.1."}, "notes": ["A Grüneisen parameter is −d ln ν/d ln V, and a slope is that times the frequency over the bulk modulus, both at zero pressure and 0 K.", "In our tests, two codes' Grüneisen parameters differed by up to 0.15 for lines above 170 cm⁻¹, and mostly by up to 0.4 for those from 90 to 150, and none under 90 was compared. For a line near 90 cm⁻¹ that pressure softens fast, they were −5.9 and −4.4.", "Polar modes are taken at their transverse frequencies.", "The cell's angles change too, so the axes' changes needn't add up to the volume's.", "The values leave out spin–orbit coupling.", "The remaining notes are on the crystal's structure and ground state.", "The gap in r²SCAN+rVV10 is typically 20 to 30% too narrow, by our tests.", "With spin–orbit coupling a gap in r²SCAN+rVV10 is usually too narrow, so it needn't be nearer the real one than the gap without."], "caution": "The crystal's structure or ground state is in some doubt; see the notes after the results.", "values": {"highest_mode_slope_cm-1_per_GPa": 2.7, "highest_mode_gruneisen_parameter": 0.24, "least_gruneisen_parameter_of_modes_from_50_cm-1": 0.1, "modes": [{"frequency_cm-1": 124, "symmetry": "A″", "allowed_in": "Raman and infrared", "gruneisen_parameter": 0.4, "slope_cm-1_per_GPa": 1.4, "kinetic_energy_and_motion": "W 68%, Se 17%"}, {"frequency_cm-1": 142, "symmetry": "A′", "allowed_in": "Raman and infrared", "gruneisen_parameter": 0.5, "slope_cm-1_per_GPa": 1.7, "kinetic_energy_and_motion": "W 75%"}, {"frequency_cm-1": 164, "symmetry": "A′", "allowed_in": "Raman and infrared", "gruneisen_parameter": 0.1, "slope_cm-1_per_GPa": 0.7, "kinetic_energy_and_motion": "W 83%"}, {"frequency_cm-1": 212, "symmetry": "A″", "allowed_in": "Raman and infrared", "gruneisen_parameter": 0.25, "slope_cm-1_per_GPa": 1.4, "kinetic_energy_and_motion": "Se 66%, W 22%; stretches W–Se"}, {"frequency_cm-1": 220, "symmetry": "A′", "allowed_in": "Raman and infrared", "gruneisen_parameter": 0.38, "slope_cm-1_per_GPa": 2.2, "kinetic_energy_and_motion": "Se 69%, W 18%; stretches W–Se"}, {"frequency_cm-1": 264, "symmetry": "A′", "allowed_in": "Raman and infrared", "gruneisen_parameter": 0.37, "slope_cm-1_per_GPa": 2.5, "kinetic_energy_and_motion": "Se 69%, W 21%; stretches W–Se"}, {"frequency_cm-1": 309, "symmetry": "A″", "allowed_in": "Raman and infrared", "gruneisen_parameter": 0.27, "slope_cm-1_per_GPa": 2.2, "kinetic_energy_and_motion": "S 97%; stretches W–S"}, {"frequency_cm-1": 324, "symmetry": "A′", "allowed_in": "Raman and infrared", "gruneisen_parameter": 0.27, "slope_cm-1_per_GPa": 2.3, "kinetic_energy_and_motion": "S 83%; stretches W–S"}, {"frequency_cm-1": 335, "symmetry": "A″", "allowed_in": "Raman and infrared", "gruneisen_parameter": 0.27, "slope_cm-1_per_GPa": 2.3, "kinetic_energy_and_motion": "S 83%, W 16%; stretches W–S"}, {"frequency_cm-1": 350, "symmetry": "A″", "allowed_in": "Raman and infrared", "gruneisen_parameter": 0.22, "slope_cm-1_per_GPa": 2.0, "kinetic_energy_and_motion": "S 76%, W 24%; stretches W–S"}, {"frequency_cm-1": 363, "symmetry": "A′", "allowed_in": "Raman and infrared", "gruneisen_parameter": 0.27, "slope_cm-1_per_GPa": 2.5, "kinetic_energy_and_motion": "S 91%; stretches W–S"}, {"frequency_cm-1": 367, "symmetry": "A′", "allowed_in": "Raman and infrared", "gruneisen_parameter": 0.25, "slope_cm-1_per_GPa": 2.4, "kinetic_energy_and_motion": "S 85%; stretches W–S"}, {"frequency_cm-1": 376, "symmetry": "A′", "allowed_in": "Raman and infrared", "gruneisen_parameter": 0.35, "slope_cm-1_per_GPa": 3.5, "kinetic_energy_and_motion": "S 90%; stretches W–S"}, {"frequency_cm-1": 413, "symmetry": "A′", "allowed_in": "Raman and infrared", "gruneisen_parameter": 0.22, "slope_cm-1_per_GPa": 2.4, "kinetic_energy_and_motion": "S 92%; stretches W–S"}, {"frequency_cm-1": 429, "symmetry": "A′", "allowed_in": "Raman and infrared", "gruneisen_parameter": 0.24, "slope_cm-1_per_GPa": 2.7, "kinetic_energy_and_motion": "S 81%, W 18%; stretches W–S"}], "bulk_modulus_GPa": 38, "percent_change_of_axes_for_1_percent_of_volume": {"a": 0.09, "b": 0.09, "c": 0.65}}, "structure": {"cell": {"a": 5.544, "b": 3.204, "c": 7.343, "beta": 120.31}, "sites": [["W", "1a", 0, 0, 0], ["W", "1b", 0.4943, 0.5, 0.9994], ["Se", "1a", 0.8442, 0, 0.2696], ["S", "1a", 0.5032, 0, 0.758], ["S", "1b", -0.0016, 0.5, 0.7539], ["S", "1b", 0.3274, 0.5, 0.2443]], "relaxed_in": "r²SCAN+rVV10", "starting_structure": "a calculated one from the Open Quantum Materials Database"}, "ground_state": {"method": "r²SCAN+rVV10", "program": "dft", "energy_above_hull_meV_per_atom": 3, "magnetic_order": "none"}, "notes_on_the_results": {"notes": ["A separate calculation of its harmonic spectrum, by frozen waves, found no imaginary mode at its own wavevectors.", "The remaining notes are on the crystal's structure and ground state.", "The crystal's relaxation moved far from the starting structure."]}, "run_times": {"this_property": ["r²SCAN+rVV10 relaxation in a fixed cell, 7 runs (6 atoms, 320 k-points): from 10 s (3 steps) to 18 s (5 steps) on 16 vCPUs, summing to 99 s.", "r²SCAN+rVV10 finite-difference Γ-point phonons with their ground state, 3 runs (6 atoms, 140 k-points): 40 to 58 s each on 16 vCPUs (AMD EPYC), summing to 2.6 min.", "Together these used 68 vCPU-minutes."]}}